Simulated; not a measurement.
{"material": "monolayer ZrS₂ on Co(10-10)", "family": "contacts to monolayer semiconductors", "design": {"channel": "ZrS2", "contact": "Co", "face": "(10-10)"}, "system": "monolayer ZrS₂ on Co(10-10)", "channel": "ZrS₂", "contact": "Co", "contact_structure": "hcp", "contact_face": "(10-10)", "method": "One unstrained sheet on a slab of the contact, relaxed in r²SCAN+rVV10 by our DFT code, with 0.1 eV of Gaussian smearing, from a structure that the learned potential PET-MAD had chosen and relaxed. The free sheet's HSE06 band edges, with spin–orbit shifts from r²SCAN in VASP, are placed by the electrostatic potential at the sheet's innermost atoms. The values are the cells' weighted mean.", "check_against_measurements": {"summary": "Against published spectra of 18 monolayers on clean conductors (such as those of Bruix et al.), hole barriers were 0.20 eV off (root mean square, and 0.64 at worst), and the change from one channel to another 0.13 eV off, while three monolayer transistors' electron barriers (Xing et al. and Liu et al.) were 0.16 to 0.63 eV under the calculated ones. The change from one contact to another is much less sure: in those spectra it was 0.23 eV off, no better than predicting no change (0.20), and in devices, mostly of thicker flakes that were calculated as one sheet, it was 0.34 eV off against 0.42, a gain that rests on one laboratory's series, with only 5 of 14 large calculated changes measured at half their size or more. One more measured contact gave no result, as its relaxation didn't settle. A later comparison, with one spectrum each of MoSSe, WSSe, PtTe₂, phosphorene, arsenene and PbI₂ (such as that of Sakano et al.), was worse: their hole barriers were 0.38 eV off (0.73 for phosphorene), and a change of channel 0.41 eV, against 0.73 for predicting none. Beyond those, only the dichalcogenides of Mo and W, PtSe₂, InSe and GaSe were compared. The other properties, the metallic compounds and most of the other contacts weren't.", "properties": {"electron barrier": {"bar": "missed, with an error of 0.23 eV in a change of contact in spectra, against 0.20 for predicting no change, though it met the bar in devices and, over all the spectra, for a change of channel", "least_change_taken_as_resolved": "0.45 eV"}, "hole barrier": {"bar": "missed, with an error of 0.23 eV in a change of contact in spectra, against 0.20 for predicting no change, though it met the bar in devices and, over all the spectra, for a change of channel", "least_change_taken_as_resolved": "0.45 eV"}}, "failed": {"a barrier's change between two contacts, against spectra": "an error in a change of 0.23 eV, against a bar of 0.40 and 0.20 for predicting no change, though it beat that against devices"}}, "limits": "This is an ideal, clean and static contact to an undoped sheet, unlike a metal that is evaporated straight onto one. The free sheet's edges are moved rigidly, which leaves out the contact's screening of the gap and the mixing of their states. Barriers read from transistors can be far lower. Only pure Fe, Co and Ni have spin, and no charge density wave is looked for, though a contact's free top layer can relax into one. The sheet can shift one thin slab's work function by up to about 0.3 eV.", "caution": "Some of these results are doubtful; see the notes after them.", "definitions": "The electron barrier is the sheet's conduction edge less the Fermi level, and the hole barrier the Fermi level less its valence edge. The spacing is between the two facing planes of atoms. The work of separation parts the two without letting either relax.", "free_sheet": {"structure": "1T", "lattice_A": [3.678, 3.678], "ionisation_energy_eV": 7.059, "electron_affinity_eV": 5.073}, "values": {"electron_barrier_eV": 0.479, "hole_barrier_eV": 1.507, "work_function_of_slab_underside_eV": 4.799, "vacuum_level_change_on_adding_sheet_eV": 0.349, "rigid_work_of_separation_J_per_m2": 1.689, "spacing_between_outer_planes_A": 1.618}, "cells": [{"contact_thickness": "8 planes", "contact_strains": [0.0419, -0.0226], "area_A2": 70.3, "weight": 0.5, "values": {"electron_barrier_eV": 0.499, "hole_barrier_eV": 1.487, "work_function_of_slab_underside_eV": 4.823, "vacuum_level_change_on_adding_sheet_eV": 0.317, "rigid_work_of_separation_J_per_m2": 1.748, "spacing_between_outer_planes_A": 1.632}, "largest_force_eV_per_A": 0.019, "structure_from_learned_potential": {"cell_A": [[-0.0, 6.371, 0.0], [-11.034, 0.0, 0.0], [0.0, 0.0, 25.209]], "symbols": ["Zr", "S", "S", "Zr", "S", "S", "Zr", "S", "S", "Zr", "S", "S", "Zr", "S", "S", "Zr", "S", "S", "Co", "Co", "Co", "Co", "Co", "Co", "Co", "Co", "Co", "Co", "Co", "Co", "Co", "Co", "Co", "Co", "Co", "Co", "Co", "Co", "Co", "Co", "Co", "Co", "Co", "Co", "Co", "Co", "Co", "Co", "Co", "Co", "Co", "Co", "Co", "Co", "Co", "Co", "Co", "Co", "Co", "Co", "Co", "Co", "Co", "Co", "Co", "Co", "Co", "Co", "Co", "Co", "Co", "Co", "Co", "Co"], "positions_A": [[-13.207, 5.905, 16.988], [-13.482, 8.17, 17.995], [-11.595, 7.126, 15.434], [-15.067, 9.146, 15.892], [-15.239, 11.058, 17.701], [-12.776, 10.326, 15.187], [-9.583, 5.808, 16.299], [-9.452, 7.896, 18.152], [-7.834, 7.189, 15.047], [-11.349, 9.084, 17.041], [-11.24, 11.316, 18.21], [-9.637, 9.803, 15.269], [-5.861, 6.014, 16.247], [-5.678, 8.063, 17.708], [-3.653, 6.714, 14.99], [-7.72, 9.136, 16.842], [-7.675, 11.388, 17.865], [-6.26, 10.269, 14.855], [0.089, 0.074, 13.574], [-1.458, 1.893, 13.658], [-3.103, 3.677, 13.577], [-6.219, 0.906, 13.662], [-4.77, 5.388, 13.772], [-7.888, 2.754, 13.898], [-9.443, 4.666, 13.62], [-0.766, 4.18, 13.116], [-2.361, 5.967, 13.036], [-3.872, 1.416, 13.137], [-7.069, 5.016, 13.042], [-5.442, 3.161, 13.055], [-8.65, 0.471, 13.07], [-10.209, 2.361, 13.053], [-10.246, 5.461, 11.607], [-0.788, 0.91, 11.607], [-2.364, 2.73, 11.607], [-5.517, 0.0, 11.607], [-3.941, 4.55, 11.607], [-7.094, 1.82, 11.607], [-8.67, 3.64, 11.607], [0.0, 3.185, 11.011], [-1.576, 5.006, 11.011], [-3.153, 0.455, 11.011], [-6.305, 4.095, 11.011], [-4.729, 2.275, 11.011], [-7.882, 5.916, 11.011], [-9.458, 1.365, 11.011], [-9.458, 4.55, 9.558], [0.0, 0.0, 9.558], [-1.576, 1.82, 9.558], [-4.729, 5.461, 9.558], [-3.153, 3.64, 9.558], [-6.305, 0.91, 9.558], [-7.882, 2.73, 9.558], [-10.246, 2.275, 8.962], [-0.788, 4.095, 8.962], [-2.364, 5.916, 8.962], [-5.517, 3.185, 8.962], [-3.941, 1.365, 8.962], [-7.094, 5.006, 8.962], [-8.67, 0.455, 8.962], [-8.67, 3.64, 7.489], [-10.246, 5.461, 7.489], [-0.788, 0.91, 7.489], [-3.941, 4.55, 7.489], [-2.364, 2.73, 7.489], [-5.517, 0.0, 7.489], [-7.094, 1.82, 7.489], [-9.458, 1.365, 7.0], [0.0, 3.185, 7.0], [-1.576, 5.006, 7.0], [-4.729, 2.275, 7.0], [-3.153, 0.455, 7.0], [-6.305, 4.095, 7.0], [-7.882, 5.916, 7.0]]}, "structure_after_dft": {"cell_A": [[-0.0, 6.371, 0.0], [-11.034, 0.0, 0.0], [0.0, 0.0, 25.209]], "symbols": ["Zr", "S", "S", "Zr", "S", "S", "Zr", "S", "S", "Zr", "S", "S", "Zr", "S", "S", "Zr", "S", "S", "Co", "Co", "Co", "Co", "Co", "Co", "Co", "Co", "Co", "Co", "Co", "Co", "Co", "Co", "Co", "Co", "Co", "Co", "Co", "Co", "Co", "Co", "Co", "Co", "Co", "Co", "Co", "Co", "Co", "Co", "Co", "Co", "Co", "Co", "Co", "Co", "Co", "Co", "Co", "Co", "Co", "Co", "Co", "Co", "Co", "Co", "Co", "Co", "Co", "Co", "Co", "Co", "Co", "Co", "Co", "Co"], "positions_A": [[-13.219, 5.997, 17.186], [-13.478, 8.237, 18.21], [-11.465, 7.154, 15.65], [-15.088, 9.214, 16.179], [-15.213, 11.138, 17.966], [-12.868, 10.352, 15.433], [-9.498, 5.976, 16.853], [-9.452, 8.078, 18.483], [-7.899, 7.198, 15.29], [-11.354, 9.181, 17.249], [-11.337, 11.37, 18.509], [-9.609, 10.093, 15.6], [-5.915, 6.026, 16.523], [-5.696, 8.105, 17.95], [-3.744, 6.794, 15.22], [-7.708, 9.214, 17.063], [-7.593, 11.402, 18.266], [-6.237, 10.264, 15.09], [0.013, 0.01, 13.66], [-1.519, 1.862, 13.801], [-3.149, 3.619, 13.67], [-6.286, 0.887, 13.716], [-4.807, 5.361, 13.864], [-7.911, 2.756, 13.881], [-9.473, 4.601, 13.645], [-0.808, 4.107, 13.038], [-2.379, 5.901, 13.0], [-3.914, 1.334, 13.105], [-7.088, 4.982, 12.987], [-5.472, 3.122, 13.062], [-8.648, 0.473, 13.049], [-10.215, 2.313, 12.977], [-10.246, 5.461, 11.644], [-0.788, 0.91, 11.644], [-2.364, 2.73, 11.644], [-5.517, 0.0, 11.644], [-3.941, 4.55, 11.644], [-7.094, 1.82, 11.644], [-8.67, 3.64, 11.644], [0.0, 3.185, 10.921], [-1.576, 5.006, 10.921], [-3.153, 0.455, 10.921], [-6.305, 4.095, 10.921], [-4.729, 2.275, 10.921], [-7.882, 5.916, 10.921], [-9.458, 1.365, 10.921], [-9.458, 4.55, 9.498], [0.0, 0.0, 9.498], [-1.576, 1.82, 9.498], [-4.729, 5.461, 9.498], [-3.153, 3.64, 9.498], [-6.305, 0.91, 9.498], [-7.882, 2.73, 9.498], [-10.246, 2.275, 8.769], [-0.788, 4.095, 8.769], [-2.364, 5.916, 8.769], [-5.517, 3.185, 8.769], [-3.941, 1.365, 8.769], [-7.094, 5.006, 8.769], [-8.67, 0.455, 8.769], [-8.67, 3.64, 7.351], [-10.246, 5.461, 7.351], [-0.788, 0.91, 7.351], [-3.941, 4.55, 7.351], [-2.364, 2.73, 7.351], [-5.517, 0.0, 7.351], [-7.094, 1.82, 7.351], [-9.458, 1.365, 6.733], [0.0, 3.185, 6.733], [-1.576, 5.006, 6.733], [-4.729, 2.275, 6.733], [-3.153, 0.455, 6.733], [-6.305, 4.095, 6.733], [-7.882, 5.916, 6.733]]}}, {"contact_thickness": "10 planes", "contact_strains": [0.0419, -0.0226], "area_A2": 70.3, "weight": 0.5, "values": {"electron_barrier_eV": 0.459, "hole_barrier_eV": 1.527, "work_function_of_slab_underside_eV": 4.774, "vacuum_level_change_on_adding_sheet_eV": 0.382, "rigid_work_of_separation_J_per_m2": 1.631, "spacing_between_outer_planes_A": 1.603}, "largest_force_eV_per_A": 0.025, "structure_from_learned_potential": {"cell_A": [[-0.0, 6.371, 0.0], [-11.034, 0.0, 0.0], [0.0, 0.0, 27.463]], "symbols": ["Zr", "S", "S", "Zr", "S", "S", "Zr", "S", "S", "Zr", "S", "S", "Zr", "S", "S", "Zr", "S", "S", "Co", "Co", "Co", "Co", "Co", "Co", "Co", "Co", "Co", "Co", "Co", "Co", "Co", "Co", "Co", "Co", "Co", "Co", "Co", "Co", "Co", "Co", "Co", "Co", "Co", "Co", "Co", "Co", "Co", "Co", "Co", "Co", "Co", "Co", "Co", "Co", "Co", "Co", "Co", "Co", "Co", "Co", "Co", "Co", "Co", "Co", "Co", "Co", "Co", "Co", "Co", "Co", "Co", "Co", "Co", "Co", "Co", "Co", "Co", "Co", "Co", "Co", "Co", "Co", "Co", "Co", "Co", "Co", "Co", "Co"], "positions_A": [[-8.02, 4.704, 18.969], [-7.976, 6.8, 20.463], [-6.395, 5.656, 17.21], [-9.843, 7.935, 19.179], [-10.112, 10.208, 20.122], [-8.073, 8.914, 17.677], [-4.45, 4.519, 18.589], [-4.17, 6.716, 19.905], [-2.855, 5.606, 16.988], [-6.16, 7.791, 18.904], [-6.114, 9.963, 20.287], [-4.736, 8.768, 16.953], [-0.665, 4.753, 18.056], [-0.891, 6.721, 19.772], [1.494, 6.064, 17.264], [-2.51, 7.959, 18.179], [-2.41, 9.946, 19.709], [-0.122, 8.848, 17.104], [-0.027, -0.036, 15.732], [-1.555, 1.83, 15.706], [-3.098, 3.632, 16.077], [-6.283, 0.984, 15.853], [-4.715, 5.466, 15.799], [-7.896, 2.726, 15.626], [-9.461, 4.528, 15.746], [-0.799, 4.098, 15.137], [-2.296, 5.975, 15.049], [-3.888, 1.414, 15.141], [-7.1, 5.017, 15.154], [-5.528, 3.201, 15.096], [-8.684, 0.448, 15.15], [-10.236, 2.301, 15.125], [-10.246, 5.461, 13.709], [-0.788, 0.91, 13.709], [-2.364, 2.73, 13.709], [-5.517, 0.0, 13.709], [-3.941, 4.55, 13.709], [-7.094, 1.82, 13.709], [-8.67, 3.64, 13.709], [0.0, 3.185, 13.069], [-1.576, 5.006, 13.069], [-3.153, 0.455, 13.069], [-6.305, 4.095, 13.069], [-4.729, 2.275, 13.069], [-7.882, 5.916, 13.069], [-9.458, 1.365, 13.069], [-9.458, 4.55, 11.642], [0.0, 0.0, 11.642], [-1.576, 1.82, 11.642], [-4.729, 5.461, 11.642], [-3.153, 3.64, 11.642], [-6.305, 0.91, 11.642], [-7.882, 2.73, 11.642], [-10.246, 2.275, 11.007], [-0.788, 4.095, 11.007], [-2.364, 5.916, 11.007], [-5.517, 3.185, 11.007], [-3.941, 1.365, 11.007], [-7.094, 5.006, 11.007], [-8.67, 0.455, 11.007], [-8.67, 3.64, 9.575], [-10.246, 5.461, 9.575], [-0.788, 0.91, 9.575], [-3.941, 4.55, 9.575], [-2.364, 2.73, 9.575], [-5.517, 0.0, 9.575], [-7.094, 1.82, 9.575], [-9.458, 1.365, 8.955], [0.0, 3.185, 8.955], [-1.576, 5.006, 8.955], [-4.729, 2.275, 8.955], [-3.153, 0.455, 8.955], [-6.305, 4.095, 8.955], [-7.882, 5.916, 8.955], [-7.882, 2.73, 7.501], [-9.458, 4.55, 7.501], [0.0, 0.0, 7.501], [-3.153, 3.64, 7.501], [-1.576, 1.82, 7.501], [-4.729, 5.461, 7.501], [-6.305, 0.91, 7.501], [-8.67, 0.455, 7.0], [-10.246, 2.275, 7.0], [-0.788, 4.095, 7.0], [-3.941, 1.365, 7.0], [-2.364, 5.916, 7.0], [-5.517, 3.185, 7.0], [-7.094, 5.006, 7.0]]}, "structure_after_dft": {"cell_A": [[-0.0, 6.371, 0.0], [-11.034, 0.0, 0.0], [0.0, 0.0, 27.463]], "symbols": ["Zr", "S", "S", "Zr", "S", "S", "Zr", "S", "S", "Zr", "S", "S", "Zr", "S", "S", "Zr", "S", "S", "Co", "Co", "Co", "Co", "Co", "Co", "Co", "Co", "Co", "Co", "Co", "Co", "Co", "Co", "Co", "Co", "Co", "Co", "Co", "Co", "Co", "Co", "Co", "Co", "Co", "Co", "Co", "Co", "Co", "Co", "Co", "Co", "Co", "Co", "Co", "Co", "Co", "Co", "Co", "Co", "Co", "Co", "Co", "Co", "Co", "Co", "Co", "Co", "Co", "Co", "Co", "Co", "Co", "Co", "Co", "Co", "Co", "Co", "Co", "Co", "Co", "Co", "Co", "Co", "Co", "Co", "Co", "Co", "Co", "Co"], "positions_A": [[-7.994, 4.662, 19.204], [-7.938, 6.794, 20.69], [-6.295, 5.764, 17.55], [-9.803, 7.896, 19.386], [-10.016, 10.134, 20.452], [-7.997, 8.865, 17.861], [-4.319, 4.648, 18.829], [-4.112, 6.759, 20.241], [-2.647, 5.682, 17.183], [-6.103, 7.874, 19.262], [-6.034, 10.062, 20.524], [-4.643, 8.817, 17.329], [-0.684, 4.732, 18.592], [-0.827, 6.759, 20.184], [1.407, 5.919, 17.612], [-2.458, 7.948, 18.534], [-2.427, 9.941, 20.086], [-0.191, 8.877, 17.391], [-0.051, -0.085, 15.883], [-1.585, 1.769, 15.867], [-3.128, 3.653, 16.084], [-6.264, 1.005, 15.886], [-4.717, 5.475, 15.887], [-7.893, 2.742, 15.739], [-9.461, 4.516, 15.845], [-0.808, 4.068, 15.137], [-2.366, 5.923, 15.092], [-3.906, 1.421, 15.142], [-7.061, 5.058, 15.158], [-5.484, 3.244, 15.135], [-8.688, 0.45, 15.128], [-10.271, 2.249, 15.168], [-10.246, 5.461, 13.776], [-0.788, 0.91, 13.776], [-2.364, 2.73, 13.776], [-5.517, 0.0, 13.776], [-3.941, 4.55, 13.776], [-7.094, 1.82, 13.776], [-8.67, 3.64, 13.776], [0.0, 3.185, 13.029], [-1.576, 5.006, 13.029], [-3.153, 0.455, 13.029], [-6.305, 4.095, 13.029], [-4.729, 2.275, 13.029], [-7.882, 5.916, 13.029], [-9.458, 1.365, 13.029], [-9.458, 4.55, 11.628], [0.0, 0.0, 11.628], [-1.576, 1.82, 11.628], [-4.729, 5.461, 11.628], [-3.153, 3.64, 11.628], [-6.305, 0.91, 11.628], [-7.882, 2.73, 11.628], [-10.246, 2.275, 10.894], [-0.788, 4.095, 10.894], [-2.364, 5.916, 10.894], [-5.517, 3.185, 10.894], [-3.941, 1.365, 10.894], [-7.094, 5.006, 10.894], [-8.67, 0.455, 10.894], [-8.67, 3.64, 9.485], [-10.246, 5.461, 9.485], [-0.788, 0.91, 9.485], [-3.941, 4.55, 9.485], [-2.364, 2.73, 9.485], [-5.517, 0.0, 9.485], [-7.094, 1.82, 9.485], [-9.458, 1.365, 8.754], [0.0, 3.185, 8.754], [-1.576, 5.006, 8.754], [-4.729, 2.275, 8.754], [-3.153, 0.455, 8.754], [-6.305, 4.095, 8.754], [-7.882, 5.916, 8.754], [-7.882, 2.73, 7.344], [-9.458, 4.55, 7.344], [0.0, 0.0, 7.344], [-3.153, 3.64, 7.344], [-1.576, 1.82, 7.344], [-4.729, 5.461, 7.344], [-6.305, 0.91, 7.344], [-8.67, 0.455, 6.721], [-10.246, 2.275, 6.721], [-0.788, 4.095, 6.721], [-3.941, 1.365, 6.721], [-2.364, 5.916, 6.721], [-5.517, 3.185, 6.721], [-7.094, 5.006, 6.721]]}}], "notes_on_the_results": {"notes": ["in the first cell, the atoms of the sheet's lowest plane lie from 1.34 to 1.90 Å over the contact's top plane, and the barriers are means over places that differ by up to 0.29 eV", "in the second cell, the atoms of the sheet's lowest plane lie from 1.30 to 1.98 Å over the contact's top plane, and the barriers are means over places that differ by up to 0.26 eV", "the sheet is chemically bound, by over 1 J/m², so mixed states may lie in its gap, and the barriers only say where the free sheet's edges would lie"]}, "run_times": ["starting structure from the learned potential PET-MAD, 2 runs (74 to 88 atoms): 70 to 78 s each on 16 vCPUs (Intel Xeon).", "r²SCAN+rVV10 relaxation in our DFT code, 2 runs (74 to 88 atoms): 1,738 to 1,838 s each on 60 vCPUs (AMD EPYC, Intel Xeon).", "r²SCAN+rVV10 single point in our DFT code, 2 runs (74 to 88 atoms): 1,119 to 1,483 s each on 60 vCPUs (AMD EPYC, Intel Xeon).", "r²SCAN+rVV10 single points on the whole and its two parts in our DFT code, 2 runs (74 to 88 atoms): 391 to 1,896 s each on 60 vCPUs (AMD EPYC, Intel Xeon)."]}